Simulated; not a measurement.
{"formula": "Ba3LuRu2O9", "space_group": "P6_3/mmc", "property": "phonon spectrum", "method": {"name": "harmonic phonons by finite displacements in r²SCAN", "program": "The DFT code for the forces and phonopy 4.13 for the interpolation, with our own scripts for the force constants and sums", "known_error": "In our tests of r²SCAN on magnetic insulators, mostly with a U, the highest optical frequency at Γ, without any longitudinal shift, was typically 1% from the measured one and at worst 35% (17 crystals), and the entropy, which lacks the spins' part, up to 22% too low (4)."}, "notes": ["The force constants are from frozen waves at 4 distinct wavevectors, on a superlattice that is at least 11 Å across.", "The LO–TO splitting is from Born charges and ε∞ found by perturbation theory with PBEsol+U, on the crystal as relaxed in PBEsol+U, with a U of 3.5 eV on Ru, so the longitudinal modes and the highest frequency are less sure than the rest.", "The sums over the modes are given whether or not the crystal survives to each temperature, and leave out anharmonicity, thermal expansion and the spins' part.", "An instability between the calculated wavevectors could be missed, as could a weak one to a uniform strain.", "The Debye temperature is that of a Debye spectrum with the same mean frequency, and can lie far from the usual one, which rests on the sound waves.", "The dispersion's lines are in the reciprocal axes of the conventional cell, and run from Γ up to the wave that doubles the primitive cell. A point with * is interpolated, which is least sure for the lowest branches, and can make a real mode imaginary. At ζ = 0 the longitudinal modes have their shift for that direction.", "The remaining notes are on the crystal's structure and ground state.", "r²SCAN can choose the wrong magnetic order, or give one to a crystal that really has none."], "caution": "The crystal's structure or ground state is in some doubt; see the notes after the results.", "values": {"has_imaginary_modes": false, "highest_frequency_cm-1": 785, "optical_frequencies_at_gamma_cm-1": [55, 55, 66, 66, 72, 73, 77, 82, 82, 86, 89, 94, 94, 106, 106, 109, 109, 110, 110, 110, 111, 114, 114, 130, 134, 134, 141, 150, 152, 174, 174, 174, 174, 178, 178, 180, 201, 206, 206, 241, 254, 258, 258, 258, 258, 283, 283, 286, 286, 290, 296, 324, 325, 325, 332, 332, 352, 352, 353, 353, 360, 393, 401, 401, 401, 402, 402, 463, 502, 526, 526, 526, 526, 581, 581, 595, 595, 599, 601, 601, 601, 613, 613, 626, 716, 779, 785], "frequencies_at_zone_boundary_cm-1": {"A": [32, 32, 32, 32, 61, 61, 75, 75, 75, 75, 84, 84, 92, 92, 96, 96, 102, 102, 102, 102, 108, 108, 108, 108, 121, 121, 123, 123, 123, 123, 171, 171, 171, 171, 181, 181, 190, 190, 197, 197, 197, 197, 249, 249, 257, 257, 257, 257, 285, 285, 285, 285, 293, 293, 329, 329, 329, 329, 353, 353, 353, 353, 357, 357, 397, 397, 402, 402, 402, 402, 501, 501, 526, 526, 526, 526, 586, 586, 586, 586, 600, 600, 609, 609, 609, 609, 710, 710, 782, 782], "M": [64, 66, 67, 69, 73, 77, 81, 87, 88, 89, 90, 90, 90, 91, 95, 104, 105, 107, 107, 111, 119, 125, 127, 129, 130, 139, 152, 152, 153, 161, 167, 172, 178, 181, 184, 190, 199, 206, 208, 218, 220, 234, 255, 257, 258, 262, 263, 268, 271, 280, 287, 290, 304, 308, 310, 317, 328, 334, 340, 341, 348, 361, 375, 383, 389, 396, 402, 402, 410, 425, 446, 458, 526, 526, 550, 552, 577, 582, 585, 589, 594, 598, 610, 615, 626, 637, 712, 715, 752, 769], "L": [66, 66, 68, 68, 76, 76, 85, 85, 88, 88, 89, 89, 93, 93, 96, 96, 104, 104, 110, 110, 123, 123, 126, 126, 136, 136, 159, 159, 161, 161, 171, 171, 178, 178, 183, 183, 184, 184, 226, 226, 237, 237, 246, 246, 251, 251, 274, 274, 277, 277, 289, 289, 308, 308, 313, 313, 328, 328, 340, 340, 358, 358, 375, 375, 392, 392, 402, 402, 419, 419, 453, 453, 526, 526, 551, 551, 583, 583, 585, 585, 597, 597, 610, 610, 633, 633, 712, 712, 762, 762]}, "dispersion_cm-1": {"(ζ, 0, 0)": {"ζ = 0": [0, 0, 0, 55, 55, 66, 66, 72, 73, 77, 82, 82, 86, 89, 94, 95, 106, 106, 109, 109, 110, 110, 110, 111, 114, 130, 130, 134, 134, 141, 150, 152, 174, 174, 174, 178, 178, 180, 197, 201, 206, 227, 241, 254, 258, 258, 258, 258, 283, 286, 286, 290, 296, 301, 324, 325, 325, 332, 332, 352, 353, 353, 360, 362, 393, 401, 401, 401, 402, 402, 463, 502, 525, 526, 526, 548, 581, 581, 595, 595, 599, 601, 601, 613, 613, 626, 696, 716, 779, 785], "ζ = 1/4*": [44, 48, 63, 69, 70, 72, 75, 78, 84, 87, 91, 91, 94, 96, 99, 100, 103, 107, 109, 109, 110, 114, 114, 114, 122, 133, 135, 137, 149, 149, 160, 162, 169, 176, 188, 189, 190, 196, 202, 203, 214, 224, 253, 256, 258, 265, 267, 269, 269, 277, 280, 284, 298, 308, 316, 319, 327, 332, 347, 348, 352, 355, 367, 374, 389, 398, 401, 402, 406, 409, 455, 482, 525, 527, 540, 549, 579, 586, 594, 594, 595, 600, 604, 609, 614, 634, 702, 715, 766, 779], "ζ = 1/2": [64, 66, 67, 69, 73, 77, 81, 87, 88, 89, 90, 90, 90, 91, 95, 104, 105, 107, 107, 111, 119, 125, 127, 129, 130, 139, 152, 152, 153, 161, 167, 172, 178, 181, 184, 190, 199, 206, 208, 218, 220, 234, 255, 257, 258, 262, 263, 268, 271, 280, 287, 290, 304, 308, 310, 317, 328, 334, 340, 341, 348, 361, 375, 383, 389, 396, 402, 402, 410, 425, 446, 458, 526, 526, 550, 552, 577, 582, 585, 589, 594, 598, 610, 615, 626, 637, 712, 715, 752, 769]}, "(ζ, ζ, 0)": {"ζ = 0": [0, 0, 0, 55, 55, 66, 66, 72, 73, 77, 82, 82, 86, 89, 94, 95, 106, 106, 109, 109, 110, 110, 110, 111, 114, 130, 130, 134, 134, 141, 150, 152, 174, 174, 174, 178, 178, 180, 197, 201, 206, 227, 241, 254, 258, 258, 258, 258, 283, 286, 286, 290, 296, 301, 324, 325, 325, 332, 332, 352, 353, 353, 360, 362, 393, 401, 401, 401, 402, 402, 463, 502, 525, 526, 526, 548, 581, 581, 595, 595, 599, 601, 601, 613, 613, 626, 696, 716, 779, 785], "ζ = 1/3*": [67, 67, 67, 67, 72, 72, 83, 89, 89, 89, 91, 91, 98, 98, 101, 106, 106, 106, 106, 111, 114, 129, 144, 144, 148, 148, 154, 154, 154, 166, 166, 170, 172, 172, 172, 173, 204, 211, 211, 233, 233, 240, 244, 249, 249, 261, 261, 272, 273, 288, 292, 292, 308, 308, 311, 316, 329, 329, 343, 343, 356, 356, 380, 380, 385, 388, 399, 407, 421, 421, 445, 445, 529, 530, 550, 550, 582, 586, 586, 589, 589, 605, 605, 610, 636, 636, 716, 716, 747, 763], "ζ = 1/2": [64, 66, 67, 69, 73, 77, 81, 87, 88, 89, 90, 90, 90, 91, 95, 104, 105, 107, 107, 111, 119, 125, 127, 129, 130, 139, 152, 152, 153, 161, 167, 172, 178, 181, 184, 190, 199, 206, 208, 218, 220, 234, 255, 257, 258, 262, 263, 268, 271, 280, 287, 290, 304, 308, 310, 317, 328, 334, 340, 341, 348, 361, 375, 383, 389, 396, 402, 402, 410, 425, 446, 458, 526, 526, 550, 552, 577, 582, 585, 589, 594, 598, 610, 615, 626, 637, 712, 715, 752, 769]}, "(0, 0, ζ)": {"ζ = 0": [0, 0, 0, 55, 55, 66, 66, 72, 73, 82, 82, 85, 86, 89, 94, 94, 106, 106, 109, 109, 110, 110, 110, 114, 114, 118, 130, 134, 134, 141, 150, 152, 174, 174, 174, 174, 178, 178, 201, 206, 206, 210, 241, 254, 258, 258, 258, 258, 283, 283, 286, 286, 290, 296, 325, 325, 332, 332, 352, 352, 352, 353, 353, 360, 393, 401, 401, 401, 402, 402, 477, 502, 525, 525, 526, 526, 581, 581, 595, 595, 599, 601, 601, 601, 613, 613, 716, 738, 779, 785], "ζ = 1/4*": [16, 16, 33, 47, 47, 70, 70, 71, 80, 80, 80, 84, 87, 87, 98, 98, 105, 105, 105, 108, 108, 110, 110, 116, 117, 117, 119, 127, 130, 130, 164, 170, 171, 171, 173, 173, 186, 186, 195, 204, 204, 205, 244, 253, 257, 257, 257, 257, 283, 283, 286, 286, 291, 295, 326, 326, 331, 331, 352, 352, 353, 353, 355, 359, 394, 400, 401, 401, 402, 402, 487, 504, 526, 526, 526, 526, 583, 583, 591, 591, 599, 601, 604, 604, 612, 612, 711, 726, 780, 784], "ζ = 1/2": [32, 32, 32, 32, 61, 61, 75, 75, 75, 75, 84, 84, 92, 92, 96, 96, 102, 102, 102, 102, 108, 108, 108, 108, 121, 121, 123, 123, 123, 123, 171, 171, 171, 171, 181, 181, 190, 190, 197, 197, 197, 197, 249, 249, 257, 257, 257, 257, 285, 285, 285, 285, 293, 293, 329, 329, 329, 329, 353, 353, 353, 353, 357, 357, 397, 397, 402, 402, 402, 402, 501, 501, 526, 526, 526, 526, 586, 586, 586, 586, 600, 600, 609, 609, 609, 609, 710, 710, 782, 782]}}, "density_of_states": {"bin_width_cm-1": 40, "percent_of_modes": [0, 7, 17, 9, 9, 5, 8, 7, 7, 4, 4, 2, 0, 4, 6, 5, 0, 2, 1, 2]}, "mean_frequency_cm-1": 295, "mean_frequency_by_element_cm-1": {"Ba": 94, "Lu": 145, "Ru": 267, "O": 385}, "debye_temperature_of_the_mean_frequency_K": 566, "widest_gap_cm-1": 57, "branch_groups": [{"branches": 70, "range_cm-1": [0, 425], "kinetic_energy_percent": {"O": 51, "Ba": 26, "Ru": 15}}, {"branches": 2, "range_cm-1": [440, 504], "kinetic_energy_percent": {"O": 82, "Ru": 17}}, {"branches": 4, "range_cm-1": [525, 552], "kinetic_energy_percent": {"O": 86, "Ru": 14}}, {"branches": 10, "range_cm-1": [577, 639], "kinetic_energy_percent": {"O": 94}}, {"branches": 2, "range_cm-1": [696, 738], "kinetic_energy_percent": {"O": 95}}, {"branches": 2, "range_cm-1": [747, 785], "kinetic_energy_percent": {"O": 95}}], "zero_point_energy_meV_per_atom": 54.9, "vibrational_free_energy_meV_per_atom": {"50 K": 55, "100 K": 52, "200 K": 39, "298 K": 17, "600 K": -87, "1000 K": -281}, "vibrational_entropy_J_per_K_mol_atoms": {"50 K": 2.3, "100 K": 7.6, "200 K": 17.2, "298 K": 24.8, "600 K": 40.3, "1000 K": 52.6}, "isochoric_heat_capacity_J_per_K_mol_atoms": {"50 K": 4.9, "100 K": 10.6, "200 K": 17.2, "298 K": 20.4, "600 K": 23.6, "1000 K": 24.4}, "isochoric_specific_heat_at_298_K_J_per_g_K": 0.328, "mean_on_site_force_constant_N_per_m": {"Ba": 81, "Lu": 257, "Ru": 556, "O": 171}, "rms_displacement_along_one_axis_at_298_K_Å": {"Ba": 0.088, "Lu": 0.059, "Ru": 0.056, "O": 0.092}, "rms_displacement_along_one_axis_at_0_K_Å": {"Ba": 0.038, "Lu": 0.028, "Ru": 0.03, "O": 0.06}, "rms_displacement_by_axis_at_298_K_Å": {"Ba": {"c": 0.095, "perpendicular to c": 0.084}, "Lu": {"c": 0.057, "perpendicular to c": 0.06}, "Ru": {"c": 0.055, "perpendicular to c": 0.057}, "O": {"c": 0.091, "perpendicular to c": 0.093}}}, "structure": {"cell": {"a": 5.881, "c": 14.334}, "sites": [["Ba", "2b", 0, 0, 0.25], ["Ba", "4f", "1/3", "2/3", 0.0959], ["Lu", "2a", 0, 0, 0], ["Ru", "4f", "1/3", "2/3", 0.6608], ["O", "6h", 0.5111, 0.0222, 0.25], ["O", "12k", 0.1742, 0.3484, 0.587]], "relaxed_in": "r²SCAN", "starting_structure": "a calculated one from the Materials Project"}, "ground_state": {"method": "r²SCAN", "program": "dft", "energy_above_hull_meV_per_atom": 0, "magnetic_order": "antiferromagnetic"}, "notes_on_the_results": {"notes": ["The optical frequencies at Γ are without the shift of the longitudinal modes, which takes none above the highest.", "The zone's boundary is listed only where a wave doubles the cell. The softest mode there has 44% of its kinetic energy on Ba, 20% on Lu, 19% on Ru and 17% on O, and moves the atoms mostly perpendicular to c.", "The forces are those of its calculated antiferromagnetic order at 0 K.", "The remaining notes are on the crystal's structure and ground state.", "Without a U, the gap in r²SCAN of a compound with moments on an open d shell can be several times too narrow.", "The ground state leaves out spin–orbit coupling, which is strong on Ru, and can change or remove the moments, and with them the order and any gap."]}, "run_times": {"this_property": ["r²SCAN single point, 50 runs (spin-polarised): from 55 s (30 atoms, 192 k-points) to 5.5 min (60 atoms, 96 k-points) on 16 vCPUs (AMD EPYC), summing to 3.3 h.", "PBEsol+U single point (30 atoms, 32 k-points, spin-polarised): 30 s on 4 vCPUs (AMD EPYC).", "PBEsol+U single point, 2 runs (30 atoms, spin-polarised): 25 s (147 k-points) and 33 s (192 k-points) on 16 vCPUs (AMD EPYC).", "PBEsol+U relaxation (30 atoms, 50 k-points, spin-polarised, 6 steps): 26 s on 16 vCPUs (AMD EPYC).", "PBEsol+U single point with band energies, 3 runs (30 atoms, 147 k-points, spin-polarised): from 31 s (bands at 10 k-points) to 45 s (bands at 33 k-points) on 16 vCPUs, summing to 2.0 min.", "PBEsol+U DFPT permittivity and Born charges with their ground state (30 atoms, 81 k-points, further k-points of its own for the field's response, spin-polarised): 2.1 min on 16 vCPUs (AMD EPYC).", "phonopy, phonon spectrum and thermal properties from given force constants (30 atoms): 7 s on 4 vCPUs (AMD EPYC).", "phonopy, phonon density of states from given force constants (30 atoms): 4 s on 4 vCPUs (AMD EPYC).", "phonopy, phonon dispersion from given force constants (30 atoms): 3 s on 4 vCPUs (AMD EPYC).", "Together these used 55 vCPU-hours."]}}